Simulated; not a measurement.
{"formula": "La2MgO4", "space_group": "Cmce", "property": "refractive index and optical absorption", "method": {"name": "r²SCAN by independent particles, moved to HSE06's gap, without excitons, local fields, phonons or spin–orbit coupling", "program": "dft", "known_error": "In our tests on 54 crystals with direct gaps over 1.2 eV, it missed the refractive index measured below the gap by 3% on average, while Abbe numbers were about a quarter too high, and absorption near the edge was often only half the measured."}, "notes": ["r²SCAN misplaces the f levels of La, so the transitions from or to them are unreliable.", "Coordinates of k are in the reciprocal axes of the conventional cell.", "The remaining notes are on the crystal's structure and ground state.", "The gap in r²SCAN is typically 20 to 30% too narrow, by our tests."], "structure": {"cell": {"a": 5.51, "b": 12.469, "c": 5.601}, "sites": [["La", "8f", 0, 0.1375, 0.4891], ["Mg", "4a", 0, 0, 0], ["O", "8e", 0.25, 0.4861, 0.25], ["O", "8f", 0, 0.1776, 0.0559]], "relaxed_in": "r²SCAN", "starting_structure": "a calculated one from the Alexandria database"}, "values": {"refractive_index_at_long_wavelengths": 2.03, "electronic_permittivity": 4.12, "refractive_index_at_589_nm": 2.07, "refractive_index_at_589_nm_by_polarisation": {"along a": 2.02, "along b": 2.12, "along c": 2.06}, "birefringence_at_long_wavelengths": 0.097, "birefringence_at_589_nm": 0.102, "abbe_number": 38, "onset_of_direct_absorption_at_1_per_μm_eV": 5.52, "onset_above_band_gap_eV": 0.85, "onset_of_direct_absorption_at_10_per_μm_eV": 6.01, "direct_absorption_at_589_nm_per_μm": 0, "efficiency_of_an_ideal_solar_cell_0.5_μm_thick_by_direct_absorption_percent": 0.0}, "ground_state": {"method": "r²SCAN", "program": "dft", "energy_above_hull_meV_per_atom": 35, "magnetic_order": "none"}, "notes_on_the_results": {"notes": ["Every transition is moved up by 1.04 eV, which makes the least direct gap 4.67 eV, as in HSE06. That is also its band gap.", "The transition across r²SCAN's least direct gap, at the zone-boundary point k = (0, 1, 0), is weak: its Kane energy 2|p|²/m is 0.03 eV, as a mean over polarisations (0.00 along a, 0.00 along b and 0.08 along c). The first transition at that point whose mean Kane energy is 1 eV or more lies 1.94 eV higher.", "Direct absorption that is under 1 per μm, but can still matter in a thick piece, begins at the least direct gap of 4.67 eV.", "Some polarisation reaches 1 per μm at 5.30 eV, and at 5.57 eV all of them do, a spread of 0.27 eV. By axis, it is first reached at 5.33 eV along a, 5.57 eV along b and 5.30 eV along c.", "Up to 12 eV, the mean ε₂, smoothed, has peaks of 5.8 at 7.1 eV and 7.3 at 9.4 eV.", "The onsets share the error of HSE06's gap. In our tests on crystals other than halides to which it gave 4 to 6 eV, HSE06 missed 14 measured band gaps by 0.4 eV on average, nearly always too narrow, and 28 edges of absorption by as much, either way."]}, "run_times": {"this_property": ["HSE06 single point with band energies (14 atoms, 36 k-points, bands at 3 k-points): 14 s on 16 vCPUs (AMD EPYC).", "r²SCAN single point with independent-particle optics, 2 runs (14 atoms, 96 k-points): 24 s (1 k-point for the optics, 73 empty bands) and 3.9 min (90 empty bands) on 4 vCPUs.", "Together these used 21 vCPU-minutes."]}}